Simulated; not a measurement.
{"material": "amorphous Zn₅₆In₄₄ oxide", "family": "amorphous oxide semiconductors", "design": {"base": "In", "second": "Zn", "second_percent": 56, "third": null, "third_percent": 0, "fourth": null, "fourth_percent": 0}, "nominal_atomic_percent": {"In": 19.82, "O": 54.95, "Zn": 25.23}, "method": "One cell of this glass, which learned potentials quenched from the melt and DFT then relaxed. One cell's values scatter about the glass's. Springs kept the hot anions from pairing. So fast a quench leaves more disorder than a real glass has, and the composition may really crystallise or unmix. VASP then calculated the cells in r²SCAN+rVV10 at one k-point, without spin. A cell counts as relaxed if no force is over 0.15 eV/Å. A learned potential proposes how the ions follow a strain or a field, and directions in which it slides are pinned. That can leave one cell's modulus a fifth too high. The moduli are Voigt's averages, an upper bound. Neighbours are counted within 1.32 times the cation's usual distance to its three nearest anions, and their means are over the cations. The mean bond length averages each kind of bond's median. The formation energy is from the elements' crystals and molecules, whose runs had their own cutoff and k-meshes, with no correction. The electrons' responses are plain r²SCAN's. The spectrum is of independent electrons on a finer mesh, with the empty bands raised by HSE06's shift. Tauc's line is fitted where α is 30,000 to 200,000 per cm, and no gap is given where it ends well below the cells' lowest transitions. The index is at 633 nm, from ε∞ in a finite field, with that spectrum's dispersion.", "check_against_measurements": {"summary": "Against measurements on dense films and bulk glasses of oxides and oxynitrides, this method's mean error, and its root-mean-square error in a change, were: density 1% low and 5% (45 cases); Young's modulus 18% low and 21% (29 cases); index 1% high and 3% (34 cases); dielectric constant κ 3% low and 37% (76 cases); Tauc gap 13% low and 23% (31 cases, and 1 with no value). Over amorphous materials of all sorts, they were 1% high and 2% for 50 bond lengths, and 1% high and 13% for 53 coordination numbers. No formation energy or thermal conductivity was compared.", "properties": {"density": {"bar": "met", "least_change_taken_as_resolved": "12%"}, "Young's modulus": {"bar": "missed, with an error in a change of 21% (23% among films), against a bar of 11% and 64% for predicting no change", "least_change_taken_as_resolved": "26%"}, "refractive index": {"bar": "missed, with an error in a change of 4.1% among films, against a bar of 3.5% and 19% for predicting no change", "least_change_taken_as_resolved": "7%"}, "dielectric constant κ": {"bar": "missed, with an error in a change of 37% (45% among films), against a bar of 15% and 90% for predicting no change", "least_change_taken_as_resolved": "57%"}, "mean bond length": {"bar": "missed, with an error in a change of 2.7% among films, against a bar of 2% and 22% for predicting no change", "least_change_taken_as_resolved": "4%"}, "mean coordination number": {"bar": "missed, with an error in a change of 13% (15% among films), against a bar of 10% and 69% for predicting no change", "least_change_taken_as_resolved": "17%"}}}, "atoms_in_the_cell": {"In": 20, "O": 55, "Zn": 25}, "density_g_per_cm3": 6.139, "youngs_modulus_gpa": 91.058, "mean_coordination": 4.756, "mean_bond_length_angstrom": 2.074, "formation_energy_ev_per_atom": -1.624, "bulk_modulus_gpa": 97.002, "shear_modulus_gpa": 33.887, "failures": [], "structure_from_the_learned_potential": {"cubic_cell_side_angstrom": 10.966, "positions_angstrom": {"In": [[4.778, 1.236, 1.084], [5.255, 10.935, 4.341], [7.208, 10.042, 10.735], [10.624, 2.462, 3.515], [9.799, 7.6, 9.736], [6.08, 7.14, 8.682], [5.853, 4.643, 6.578], [0.976, 7.652, 1.517], [1.88, 9.742, 10.646], [6.553, 10.775, 7.285], [2.89, 3.106, 3.779], [0.454, 7.979, 5.861], [8.501, 8.689, 6.401], [7.969, 4.782, 9.461], [3.633, 4.062, 8.987], [10.269, 10.573, 8.5], [8.169, 5.347, 4.448], [8.546, 2.373, 6.939], [9.706, 5.299, 1.57], [4.686, 8.426, 1.876]], "O": [[7.609, 6.826, 10.071], [0.645, 5.891, 5.852], [5.103, 6.046, 1.579], [7.958, 4.479, 0.614], [10.212, 8.55, 7.8], [8.949, 6.775, 5.771], [0.717, 7.879, 3.643], [4.8, 2.801, 10.353], [9.865, 7.312, 0.903], [8.175, 2.673, 9.381], [0.638, 0.476, 3.746], [10.045, 9.455, 5.222], [1.444, 3.127, 5.301], [9.564, 1.605, 1.701], [5.932, 4.979, 8.719], [4.497, 10.512, 2.471], [9.008, 9.982, 2.315], [5.884, 10.939, 9.358], [0.764, 0.4, 7.055], [1.48, 2.69, 2.291], [5.275, 6.744, 6.664], [1.804, 2.933, 8.776], [10.665, 3.878, 0.106], [6.081, 4.686, 4.41], [6.351, 1.96, 7.308], [0.98, 7.851, 10.156], [2.744, 10.655, 8.954], [4.539, 3.027, 2.219], [6.823, 1.268, 3.845], [9.163, 9.718, 10.226], [7.995, 6.478, 2.681], [6.687, 9.637, 5.39], [7.101, 8.815, 7.973], [9.469, 1.841, 5.123], [8.653, 0.246, 7.359], [4.189, 7.931, 9.085], [0.336, 0.359, 10.135], [0.903, 5.613, 2.014], [7.938, 4.361, 6.454], [4.005, 3.681, 6.911], [0.756, 9.84, 1.488], [2.629, 5.732, 8.097], [3.02, 5.156, 4.272], [2.342, 8.595, 6.421], [2.979, 8.179, 0.755], [6.595, 8.533, 1.031], [9.813, 5.657, 8.823], [6.833, 0.87, 0.797], [4.428, 10.862, 6.519], [2.808, 0.685, 0.54], [4.317, 1.883, 4.632], [2.906, 4.951, 10.812], [9.722, 4.361, 3.451], [4.7, 7.761, 3.803], [10.347, 3.39, 7.483]], "Zn": [[4.461, 1.863, 6.56], [2.006, 1.409, 9.841], [3.38, 7.279, 7.26], [9.941, 5.325, 6.846], [5.895, 2.887, 3.7], [10.719, 9.655, 3.337], [8.43, 8.227, 2.108], [2.274, 4.78, 6.248], [2.648, 6.782, 10.002], [10.117, 10.833, 0.762], [5.593, 8.079, 5.378], [6.318, 2.06, 9.402], [6.916, 6.268, 0.979], [8.943, 2.691, 0.269], [4.556, 4.376, 0.808], [7.998, 0.697, 2.521], [2.488, 10.403, 6.991], [4.678, 5.848, 3.511], [0.952, 2.36, 6.967], [4.407, 9.809, 9.054], [10.553, 0.337, 5.487], [0.045, 3.984, 9.205], [1.708, 0.617, 2.157], [1.486, 4.09, 0.909], [1.142, 5.883, 3.921]]}}, "structure_relaxed_by_dft": {"cubic_cell_side_angstrom": 10.918, "positions_angstrom": {"In": [[4.781, 1.247, 1.062], [5.221, 10.855, 4.306], [7.194, 10.038, 10.722], [10.631, 2.472, 3.535], [9.749, 7.569, 9.688], [6.033, 7.1, 8.652], [5.817, 4.591, 6.557], [0.962, 7.61, 1.512], [1.882, 9.702, 10.589], [6.524, 10.74, 7.25], [2.894, 3.088, 3.745], [0.421, 7.919, 5.82], [8.457, 8.669, 6.378], [7.938, 4.746, 9.417], [3.636, 4.059, 8.95], [10.235, 10.534, 8.472], [8.145, 5.332, 4.444], [8.506, 2.368, 6.907], [9.663, 5.252, 1.553], [4.668, 8.376, 1.85]], "O": [[7.578, 6.784, 10.013], [0.646, 5.838, 5.841], [5.074, 6.052, 1.574], [7.897, 4.433, 0.616], [10.166, 8.517, 7.762], [8.94, 6.766, 5.74], [0.68, 7.81, 3.627], [4.772, 2.788, 10.311], [9.806, 7.267, 0.896], [8.143, 2.638, 9.32], [0.665, 0.472, 3.755], [9.985, 9.416, 5.189], [1.395, 3.099, 5.217], [9.557, 1.61, 1.731], [5.873, 4.933, 8.698], [4.5, 10.464, 2.418], [8.96, 9.943, 2.303], [5.872, 0.002, 9.33], [0.741, 0.409, 7.013], [1.497, 2.658, 2.26], [5.249, 6.693, 6.639], [1.813, 2.935, 8.72], [10.598, 3.849, 0.101], [6.062, 4.669, 4.404], [6.312, 1.98, 7.242], [0.959, 7.829, 10.101], [2.717, 10.622, 8.894], [4.537, 3.024, 2.218], [6.784, 1.252, 3.856], [9.128, 9.684, 10.18], [7.951, 6.441, 2.682], [6.675, 9.599, 5.349], [7.043, 8.771, 7.934], [9.376, 1.841, 5.069], [8.615, 0.239, 7.323], [4.162, 7.916, 9.047], [0.335, 0.389, 10.096], [0.908, 5.569, 1.989], [7.907, 4.372, 6.464], [3.958, 3.652, 6.868], [0.764, 9.794, 1.486], [2.616, 5.716, 8.073], [3.009, 5.127, 4.264], [2.306, 8.552, 6.365], [2.959, 8.13, 0.744], [6.577, 8.497, 1.015], [9.784, 5.625, 8.795], [6.85, 0.924, 0.809], [4.409, 10.773, 6.519], [2.823, 0.676, 0.523], [4.27, 1.828, 4.609], [2.897, 4.927, 10.765], [9.718, 4.368, 3.461], [4.663, 7.762, 3.797], [10.306, 3.357, 7.446]], "Zn": [[4.396, 1.826, 6.535], [2.008, 1.426, 9.806], [3.35, 7.262, 7.224], [9.904, 5.289, 6.829], [5.878, 2.876, 3.703], [10.68, 9.618, 3.323], [8.39, 8.186, 2.093], [2.278, 4.759, 6.221], [2.623, 6.756, 9.961], [10.085, 10.8, 0.768], [5.58, 8.038, 5.37], [6.281, 2.063, 9.344], [6.892, 6.242, 0.973], [8.873, 2.637, 0.279], [4.542, 4.373, 0.813], [7.999, 0.72, 2.562], [2.441, 10.354, 6.94], [4.655, 5.836, 3.512], [0.972, 2.358, 6.922], [4.393, 9.798, 8.972], [10.46, 0.338, 5.461], [0.068, 3.968, 9.16], [1.729, 0.596, 2.151], [1.483, 4.045, 0.883], [1.089, 5.797, 3.902]]}}, "run_times": ["melt and quench on the learned potential PET-MAD-S 1.6 (with VASP's single points, to correct its pressure), 6 runs (100 to 102 atoms): 3,914 to 7,407 s each on 16 vCPUs (AMD EPYC, Intel Xeon).", "r²SCAN+rVV10 relaxation in VASP, 6 runs (100 to 102 atoms): 752 to 4,712 s each on 16 vCPUs (AMD EPYC, Intel Xeon).", "r²SCAN response to a field in VASP, 4 runs (100 to 102 atoms): 2,136 to 4,246 s each on 16 vCPUs (AMD EPYC, Intel Xeon).", "r²SCAN+rVV10 force constants in VASP, 4 runs (100 to 102 atoms): 1,724 to 2,248 s each on 16 vCPUs (AMD EPYC, Intel Xeon).", "r²SCAN+rVV10 elastic constants in VASP, 6 runs (100 to 102 atoms): 2,615 to 5,811 s each on 16 vCPUs (AMD EPYC, Intel Xeon).", "HSE06 levels in VASP, 4 runs (100 to 102 atoms): 264 to 560 s each on 16 vCPUs (AMD EPYC, Intel Xeon).", "r²SCAN optical spectrum in VASP, 4 runs (100 to 102 atoms): 1,639 to 3,078 s each on 16 vCPUs (AMD EPYC)."]}